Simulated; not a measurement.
{"subject": "Diffusion of Ru in place of Si, with one Si vacancy, along the Σ11 (113)[1-10] symmetric tilt boundary of CoSi2 (fluorite)", "series": ["Vacancies, alone or with a guest, diffusing along the Σ11 (113)[1-10] symmetric tilt boundary of CoSi2 (fluorite), in which the moving element changes", "Diffusion of Ru in place of Si, with one Si vacancy, along grain boundaries of CoSi2 (fluorite), in which the boundary changes"], "method": "Plane-wave PAW r²SCAN, at a cutoff of 510 eV, with no spin–orbit coupling, zero-point energy, tunnelling or entropy. The periodic cell has 180 sites and one defect, 8.4 Å from its images. Its size is fixed, as are the atoms at its second boundary, 12.1 Å away. The perfect crystal's cell has 96 sites, and meshes that are about as dense. A learned potential proposed the defect's forms and the hops between them, some of several atoms at once, within about 4.5 Å of the boundary. An optimiser of ours then relaxed on r²SCAN's forces the forms that might be lowest, and the forms and saddles of the lowest routes, aiming at 0.03 eV/Å, on 4 k-points and with a Gaussian smearing of 0.25 eV. Those runs had no spin. It passed by those of the host's hops that the potential, corrected by the case's DFT results, put about 0.3 eV or more under their route's top. Hops in which atoms pass from site to site in a ring round the cell, or that take an antisite about half its width from the rest of the defect, were left out. Each relaxed hop was traced from end to end, in steps that move no atom by more than about 1 Å, so a short one may have no points but its ends and its top. No frequencies were calculated. Each energy is a single point on 25 k-points, with a search for lower electronic states, extrapolated from a smearing of 0.15 eV. There the program solves a few k-points and interpolates to the rest, and the search's trials take a coarser mesh. The other methods are such single points on r²SCAN's deciding structures, on 25 k-points, scaled to their own volume of CoSi2: PBEsol (390 eV, lengths × 0.9993) and RPBE (390 eV, lengths × 1.0144). Lengths, charges and moments are r²SCAN's. A route is a chain of hops that carries Ru on without end, at least partly along the named direction, and its migration barrier is its highest point over that defect's lowest form. A guest and its vacancy or extra atom travel together, within about half the cell's width, so routes on which they part are left out. Of the host's atoms only Si was sent from site to site, so forms and routes with antisites weren't sought, though any that turned up count. They could raise or lower the barrier. Each migration barrier counts from the lowest state in its own cell, so where the boundary binds the mover it can have a higher one than the crystal and still carry more.", "known_errors": "In random cases without a gap, a second search, twice as hard and on another potential, changed the easiest direction's value by 0.03 eV on average (2% of the mean value), and by over 0.1 eV in 4 of 32, and the other direction's by 0.02 eV on average (1% of the mean value), and by over 0.1 eV in 3 of 32. In tests, mostly of metals' grain boundaries, a new search in a cell of about twice the area changed the easiest direction's value by 0.15 eV on average (8% of the mean value), and by over 0.1 eV in 7 of 12, and the other direction's by 0.13 eV on average (6% of the mean value), and by over 0.1 eV in 3 of 11. One ordered boundary or interface at 0 K isn't a real one, which is more disordered and has many routes. ", "lab_check": "Too few measurements could be compared to pass or fail our migration barriers in conducting compounds. The mean error of r²SCAN was 1.56 eV for 3 loosely measured activation energies of guests in films of TiN (205% of their size, with all of ours too high). Such measurements disagree widely, and a film may have open gaps between its grains.", "clean_boundary": {"method": "r²SCAN", "crystal": "fluorite", "sigma": 11, "disorientation_deg": 50.48, "energy_J_m2": 1.024, "excess_volume_A": 0.06, "roomiest_hole_radius_A": 2.29, "roomiest_hole_radius_in_the_bulk_A": 2.3, "repeat_in_coincidence_cells": 2, "found_by": "A search of 2,272 trials on interatomic potentials, ranked by the learned PET-MAD, varied the grains' slide, the boundary's number of atoms and its repeat, at the crystal's composition. r²SCAN relaxed the lowest candidates, and this is the lowest of those that ended soundly, or the simplest that ties with it."}, "doubts": ["At the boundary a lone Si vacancy's lowest form has antisites in r²SCAN. Those weren't sought systematically beside the guest, so the pair may be only metastable, and its values don't compare with that vacancy's.", "Some of these results are doubtful; see the notes after them."], "in_the_perfect_crystal": [{"defect": "Ru in place of Si, with one Si vacancy", "searched": {"PET-MAD": {"starts": 109, "forms": 32, "paths": 184}, "r²SCAN": {"forms": 15, "paths": 10, "further_tops_looked_at": 15}}, "forms": [{"form": "A", "Ru": {"neighbours_A": {"Co": [2.33, 2.33, 2.33, 2.36], "Si": [2.62, 2.62, 2.62, 2.73, 2.73, 2.74]}, "next_atom_beyond_those_A": 3.68, "Voronoi_volume_A3": 13.9, "from_the_nearest_Si_site_A": 0.13, "Bader_charge_e": -0.11}, "emptiest_Si_site_before_it_was_emptied": {"neighbours_A": {"Co": [2.3, 2.3, 2.3, 2.3], "Si": [2.66, 2.66, 2.66, 2.66, 2.66, 2.66]}, "next_atom_beyond_those_A": 3.76, "Voronoi_volume_A3": 13.5}, "nearest_atom_to_that_site_now_A": 2.12, "Ru_to_that_A": 4.48, "over_the_lowest_form_eV": {"r²SCAN": 0.0}}, {"form": "B", "Ru": {"neighbours_A": {"Co": [2.31, 2.31, 2.31, 2.31], "Si": [2.67, 2.67, 2.67, 2.67, 2.68, 2.68]}, "next_atom_beyond_those_A": 3.77, "Voronoi_volume_A3": 13.7, "from_the_nearest_Si_site_A": 0.02, "Bader_charge_e": -0.09}, "emptiest_Si_site_before_it_was_emptied": {"neighbours_A": {"Co": [2.3, 2.3, 2.3, 2.3], "Si": [2.66, 2.66, 2.66, 2.66, 2.66, 2.66]}, "next_atom_beyond_those_A": 3.76, "Voronoi_volume_A3": 13.5}, "nearest_atom_to_that_site_now_A": 2.16, "Ru_to_that_A": 4.62, "over_the_lowest_form_eV": {"r²SCAN": 0.04}}, {"form": "C", "Ru": {"neighbours_A": {"Co": [2.3, 2.31, 2.32, 2.34], "Si": [2.65, 2.65, 2.65, 2.68, 2.7, 2.7]}, "next_atom_beyond_those_A": 3.73, "Voronoi_volume_A3": 13.7, "from_the_nearest_Si_site_A": 0.05, "Bader_charge_e": -0.1}, "emptiest_Si_site_before_it_was_emptied": {"neighbours_A": {"Co": [2.3, 2.3, 2.3, 2.3], "Si": [2.66, 2.66, 2.66, 2.66, 2.66, 2.66]}, "next_atom_beyond_those_A": 3.76, "Voronoi_volume_A3": 13.5}, "nearest_atom_to_that_site_now_A": 2.14, "Ru_to_that_A": 3.71, "over_the_lowest_form_eV": {"r²SCAN": 0.04}}, {"form": "D", "Ru": {"neighbours_A": {"Si": [2.34, 2.34, 2.38, 2.38, 2.45, 2.45], "Co": [2.62]}, "next_atom_beyond_those_A": 3.56, "Voronoi_volume_A3": 14.8, "from_the_nearest_Si_site_A": 2.21, "Bader_charge_e": -1.2}, "antisites": ["Ru on Co, 2.3 Å from the empty site"], "atoms_between_sites": ["Co"], "element_of_the_empty_site": "Si", "emptiest_Si_site_before_it_was_emptied": {"neighbours_A": {"Co": [2.3, 2.3, 2.3, 2.3], "Si": [2.66, 2.66, 2.66, 2.66, 2.66, 2.66]}, "next_atom_beyond_those_A": 3.76, "Voronoi_volume_A3": 13.5}, "nearest_atom_to_that_site_now_A": 2.12, "Ru_to_that_A": 2.23, "host_atoms_well_off_their_sites": 1, "over_the_lowest_form_eV": {"r²SCAN": 0.09}}, {"form": "E", "Ru": {"neighbours_A": {"Si": [2.34, 2.35, 2.38, 2.41, 2.48, 2.49], "Co": [2.71]}, "next_atom_beyond_those_A": 3.44, "Voronoi_volume_A3": 15.6, "from_the_nearest_Si_site_A": 2.16, "Bader_charge_e": -1.11}, "antisites": ["Ru on Co, 2.3 Å from the empty site"], "atoms_between_sites": ["Co"], "element_of_the_empty_site": "Si", "emptiest_Si_site_before_it_was_emptied": {"neighbours_A": {"Co": [2.3, 2.3, 2.3, 2.3], "Si": [2.66, 2.66, 2.66, 2.66, 2.66, 2.66]}, "next_atom_beyond_those_A": 3.76, "Voronoi_volume_A3": 13.5}, "nearest_atom_to_that_site_now_A": 2.17, "Ru_to_that_A": 2.18, "host_atoms_well_off_their_sites": 1, "over_the_lowest_form_eV": {"r²SCAN": 0.19}}], "main_hops": [{"hop": 1, "between_forms": ["E", "C"], "atoms_that_move_A": [["Co", 2.64], ["Ru", 2.15]], "Ru_at_the_top": {"neighbours_A": {"Si": [2.39, 2.43, 2.44], "Co": [2.46, 2.5, 2.53]}, "next_atom_beyond_those_A": 2.91, "Voronoi_volume_A3": 15.1, "Bader_charge_e": -0.4, "moment_muB": 0.29}, "top_over_its_two_ends_eV": {"r²SCAN": [1.64, 1.79]}, "top_over_the_lowest_form_eV": {"r²SCAN": 1.83}}, {"hop": 2, "between_forms": ["B", "C"], "atoms_that_move_A": [["Si", 2.74]], "Si_at_the_top": {"neighbours_A": {"Co": [2.1, 2.1]}, "next_atom_beyond_those_A": 2.76, "Voronoi_volume_A3": 16.1, "Bader_charge_e": 0.89}, "top_over_its_two_ends_eV": {"r²SCAN": [1.92, 1.92]}, "top_over_the_lowest_form_eV": {"r²SCAN": 1.96}}], "lowest_route_in_any_direction": {"hops_in_a_repeat": 6, "repeat_A": 3.76, "highest_hop": 2, "migration_barrier_eV": {"r²SCAN": 1.96, "PBEsol": 1.76, "RPBE": 1.67}}}], "at_the_boundary": [{"defect": "Ru in place of Si, with one Si vacancy", "searched": {"PET-MAD": {"starts": 696, "forms": 462, "paths": 592}, "r²SCAN": {"forms": 46, "paths": 34, "further_tops_looked_at": 20}}, "forms": [{"form": "A", "Ru": {"height_A": 0.02, "neighbours_A": {"Si": [2.41, 2.42, 2.61, 2.7, 2.7, 2.72], "Co": [2.55, 2.74, 2.8, 2.81, 2.81, 2.82]}, "next_atom_beyond_those_A": 3.45, "Voronoi_volume_A3": 14.1, "from_the_nearest_Si_site_A": 1.11}, "emptiest_Si_site_before_it_was_emptied": {"height_A": 1.13, "neighbours_A": {"Co": [2.19, 2.2, 2.4], "Si": [2.27, 2.49, 2.51, 2.54, 2.72, 2.73]}, "next_atom_beyond_those_A": 3.45, "Voronoi_volume_A3": 12.7}, "nearest_atom_to_that_site_now_A": 1.16, "Ru_to_that_A": 1.16, "over_the_lowest_form_eV": {"r²SCAN": 0.0}}, {"form": "B", "Ru": {"height_A": 2.67, "neighbours_A": {"Si": [2.38, 2.4, 2.41, 2.46, 2.47, 2.48, 2.48], "Co": [2.64, 2.65, 2.65, 2.66, 2.71, 2.9]}, "next_atom_beyond_those_A": 3.68, "Voronoi_volume_A3": 11.7, "from_the_nearest_Si_site_A": 1.89}, "emptiest_Si_site_before_it_was_emptied": {"height_A": 1.1, "neighbours_A": {"Co": [2.2, 2.21, 2.42], "Si": [2.24, 2.5, 2.52, 2.57, 2.84, 2.85]}, "next_atom_beyond_those_A": 3.49, "Voronoi_volume_A3": 13.2}, "nearest_atom_to_that_site_now_A": 1.89, "Ru_to_that_A": 1.89, "over_the_lowest_form_eV": {"r²SCAN": 0.82}}, {"form": "C", "Ru": {"height_A": 1.06, "neighbours_A": {"Si": [2.38, 2.4, 2.42, 2.42, 2.43, 2.45, 2.49], "Co": [2.66, 2.66, 2.67, 2.85, 2.91]}, "next_atom_beyond_those_A": 3.48, "Voronoi_volume_A3": 12.5, "from_the_nearest_Si_site_A": 2.21}, "emptiest_Si_site_before_it_was_emptied": {"height_A": 1.13, "neighbours_A": {"Co": [2.2, 2.22, 2.46, 2.47], "Si": [2.27, 2.46, 2.52, 2.63, 2.68, 2.71]}, "next_atom_beyond_those_A": 3.42, "Voronoi_volume_A3": 12.1}, "nearest_atom_to_that_site_now_A": 1.97, "Ru_to_that_A": 4.9, "over_the_lowest_form_eV": {"r²SCAN": 1.11}}, {"form": "D", "Ru": {"height_A": 0.99, "neighbours_A": {"Si": [2.21, 2.5, 2.56, 2.58, 2.59, 2.62], "Co": [2.33, 2.4, 2.7]}, "next_atom_beyond_those_A": 3.5, "Voronoi_volume_A3": 13.4, "from_the_nearest_Si_site_A": 0.17, "moment_muB": 0.14}, "emptiest_Si_site_before_it_was_emptied": {"height_A": 1.13, "neighbours_A": {"Co": [2.2, 2.22, 2.46, 2.47], "Si": [2.27, 2.46, 2.52, 2.63, 2.68, 2.71]}, "next_atom_beyond_those_A": 3.42, "Voronoi_volume_A3": 12.1}, "nearest_atom_to_that_site_now_A": 1.94, "Ru_to_that_A": 3.7, "over_the_lowest_form_eV": {"r²SCAN": 1.17}}, {"form": "E", "Ru": {"height_A": 2.62, "neighbours_A": {"Si": [2.42, 2.42, 2.42, 2.44, 2.45, 2.46, 2.55], "Co": [2.62, 2.69, 2.7, 2.73, 2.88]}, "next_atom_beyond_those_A": 3.61, "Voronoi_volume_A3": 12.8, "from_the_nearest_Si_site_A": 1.84}, "emptiest_Si_site_before_it_was_emptied": {"height_A": 1.13, "neighbours_A": {"Co": [2.2, 2.22, 2.46, 2.47], "Si": [2.27, 2.46, 2.52, 2.63, 2.68, 2.71]}, "next_atom_beyond_those_A": 3.42, "Voronoi_volume_A3": 12.1}, "nearest_atom_to_that_site_now_A": 1.93, "Ru_to_that_A": 5.36, "host_atoms_well_off_their_sites": 1, "over_the_lowest_form_eV": {"r²SCAN": 1.83}}, {"form": "F", "Ru": {"height_A": 1.39, "neighbours_A": {"Si": [2.44, 2.49, 2.5, 2.72, 2.91, 3.09], "Co": [2.47, 2.47, 2.49, 2.64]}, "next_atom_beyond_those_A": 3.54, "Voronoi_volume_A3": 14.9, "from_the_nearest_Si_site_A": 0.12, "moment_muB": 0.5}, "emptiest_Si_site_before_it_was_emptied": {"height_A": 1.13, "neighbours_A": {"Co": [2.21, 2.22, 2.53], "Si": [2.24, 2.51, 2.53, 2.62, 2.77, 2.78]}, "next_atom_beyond_those_A": 3.57, "Voronoi_volume_A3": 13.5}, "nearest_atom_to_that_site_now_A": 1.72, "Ru_to_that_A": 2.52, "over_the_lowest_form_eV": {"r²SCAN": 2.05}}, {"form": "G", "Ru": {"height_A": 1.48, "neighbours_A": {"Si": [2.33, 2.36, 2.51, 2.66], "Co": [2.34, 2.58, 2.72]}, "next_atom_beyond_those_A": 3.07, "Voronoi_volume_A3": 15.4, "from_the_nearest_Si_site_A": 0.91}, "emptiest_Si_site_before_it_was_emptied": {"height_A": 1.47, "neighbours_A": {"Co": [2.31, 2.44, 2.44, 2.49], "Si": [2.52, 2.54, 2.55, 2.62, 2.86, 2.95]}, "next_atom_beyond_those_A": 3.57, "Voronoi_volume_A3": 14.2}, "nearest_atom_to_that_site_now_A": 1.81, "Ru_to_that_A": 1.81, "over_the_lowest_form_eV": {"r²SCAN": 2.27}}, {"form": "H", "Ru": {"height_A": 1.52, "neighbours_A": {"Co": [2.31, 2.55, 2.61, 2.65], "Si": [2.42, 2.49, 2.55, 2.87, 2.87]}, "next_atom_beyond_those_A": 3.59, "Voronoi_volume_A3": 15.9, "from_the_nearest_Si_site_A": 0.08}, "emptiest_Si_site_before_it_was_emptied": {"height_A": 2.4, "neighbours_A": {"Co": [2.23, 2.31, 2.32, 2.34, 2.55], "Si": [2.54, 2.67, 2.67, 2.68, 2.81, 2.82]}, "next_atom_beyond_those_A": 3.57, "Voronoi_volume_A3": 13.0}, "nearest_atom_to_that_site_now_A": 2.17, "Ru_to_that_A": 2.46, "over_the_lowest_form_eV": {"r²SCAN": 2.6}}, {"form": "I", "Ru": {"height_A": 1.48, "neighbours_A": {"Si": [2.4, 2.41, 2.42, 2.55, 2.82, 2.87], "Co": [2.4, 2.63, 2.66, 2.66]}, "next_atom_beyond_those_A": 3.6, "Voronoi_volume_A3": 13.8, "from_the_nearest_Si_site_A": 0.04}, "emptiest_Si_site_before_it_was_emptied": {"height_A": 2.4, "neighbours_A": {"Co": [2.23, 2.31, 2.32, 2.34, 2.55], "Si": [2.54, 2.67, 2.67, 2.68, 2.81, 2.82]}, "next_atom_beyond_those_A": 3.57, "Voronoi_volume_A3": 13.0}, "nearest_atom_to_that_site_now_A": 2.17, "Ru_to_that_A": 2.54, "host_atoms_well_off_their_sites": 1, "over_the_lowest_form_eV": {"r²SCAN": 2.84}}], "main_hops": [{"hop": 1, "between_forms": ["D", "C"], "atoms_that_move_A": [["Ru", 2.92]], "Ru_at_the_top": {"height_A": 0.45, "neighbours_A": {"Si": [2.18, 2.33, 2.34, 2.68], "Co": [2.62, 2.64]}, "next_atom_beyond_those_A": 3.02, "Voronoi_volume_A3": 15.6, "moment_muB": 0.6}, "top_over_its_two_ends_eV": {"r²SCAN": [1.17, 1.24]}, "top_over_the_lowest_form_eV": {"r²SCAN": 2.35}}, {"hop": 2, "between_forms": ["one that isn't listed", "one that isn't listed"], "atoms_that_move_A": [["Si", 3.18]], "Si_at_the_top": {"height_A": 0.72, "neighbours_A": {"Co": [2.25, 2.26], "Si": [2.38, 2.47], "Ru": [2.43]}, "next_atom_beyond_those_A": 2.75, "Voronoi_volume_A3": 15.4}, "top_over_the_lowest_form_eV": {"r²SCAN": 2.37}}, {"hop": 3, "between_forms": ["B", "E"], "atoms_that_move_A": [["Co", 2.58]], "Co_at_the_top": {"height_A": 1.24, "neighbours_A": {"Si": [2.1, 2.24, 2.29, 2.45, 2.65], "Ru": [2.53], "Co": [2.67]}, "next_atom_beyond_those_A": 3.03, "Voronoi_volume_A3": 14.0, "moment_muB": 0.71}, "top_over_its_two_ends_eV": {"r²SCAN": [1.55, 0.54]}, "top_over_the_lowest_form_eV": {"r²SCAN": 2.37}}, {"hop": 4, "between_forms": ["F", "G"], "atoms_that_move_A": [["Ru", 1.72]], "Ru_at_the_top": {"height_A": 1.21, "neighbours_A": {"Co": [2.39, 2.51, 2.96], "Si": [2.42, 2.5, 2.58, 2.7, 2.76]}, "next_atom_beyond_those_A": 3.09, "Voronoi_volume_A3": 15.6, "moment_muB": 0.64}, "top_over_its_two_ends_eV": {"r²SCAN": [0.75, 0.53]}, "top_over_the_lowest_form_eV": {"r²SCAN": 2.8}}, {"hop": 5, "between_forms": ["I", "H"], "atoms_that_move_A": [["Si", 1.98]], "Si_at_the_top": {"height_A": 1.09, "neighbours_A": {"Co": [2.25, 2.27], "Si": [2.35, 2.4, 2.44, 2.49]}, "next_atom_beyond_those_A": 2.9, "Voronoi_volume_A3": 14.5}, "top_over_its_two_ends_eV": {"r²SCAN": [0.49, 0.72]}, "top_over_the_lowest_form_eV": {"r²SCAN": 3.33}}], "lowest_route_along_[1-10]": {"hops_in_a_repeat": 35, "repeat_A": {"[1-10]": 7.52, "[33-2]": 0.0}, "highest_hop": 3, "migration_barrier_eV": {"r²SCAN": 2.37, "PBEsol": 2.27, "RPBE": 2.17}}, "lowest_route_along_[33-2]": {"hops_in_a_repeat": 16, "repeat_A": {"[1-10]": 1.88, "[33-2]": 6.23}, "highest_hop": 5, "migration_barrier_eV": {"r²SCAN": 3.33, "PBEsol": 3.27, "RPBE": 2.83}}}], "result": {"in the perfect crystal": {"migration_barrier_eV": {"r²SCAN": 1.96, "PBEsol": 1.76, "RPBE": 1.67}}, "along [1-10]": {"migration_barrier_eV": {"r²SCAN": 2.37, "PBEsol": 2.27, "RPBE": 2.17}}, "along [33-2]": {"migration_barrier_eV": {"r²SCAN": 3.33, "PBEsol": 3.27, "RPBE": 2.83}}, "segregation_energy_eV_negative_if_bound": {"r²SCAN": -2.85, "PBEsol": -2.93, "RPBE": -2.5}, "easiest_top_over_the_lowest_state_in_the_perfect_crystal_eV": {"r²SCAN": -0.48, "PBEsol": -0.65, "RPBE": -0.34}, "easiest_direction_less_the_perfect_crystal_eV": {"r²SCAN": 0.42, "PBEsol": 0.51, "RPBE": 0.49}, "agreement": "The methods agree on the sign. In r²SCAN, PBEsol and RPBE the migration barrier is higher along the boundary. They span 0.09 eV, or 18% of the largest.", "with_the_segregation_energy_counted": {"about": "That difference plus the segregation energy is the change in the activation energy of the flux that this defect carries, while it's dilute and in equilibrium with the perfect crystal. A strongly bound one soon fills its sites, and then gains less. Another defect may carry more.", "easiest_direction_less_the_perfect_crystal_eV": {"r²SCAN": -2.43, "PBEsol": -2.42, "RPBE": -2.01}, "agreement": "The methods agree on the sign. In r²SCAN, PBEsol and RPBE that flux has a lower activation energy along the boundary. They span 0.42 eV, or 17% of the largest."}, "log10_rates": {"about": "The common logarithm of (kT/h) exp(−E/kT), per second, with that migration barrier as E. The prefactor is assumed, and entropies and correlation are left out, so it may be off by a few powers of ten. It's for a defect that is already there.", "at_100_C": {"easiest direction": {"r²SCAN": -19.1, "PBEsol": -17.8, "RPBE": -16.4, "spread": 2.7}, "perfect crystal": {"r²SCAN": -13.6, "PBEsol": -10.9, "RPBE": -9.7, "spread": 3.9}}, "at_400_C": {"easiest direction": {"r²SCAN": -4.6, "PBEsol": -3.8, "RPBE": -3.1, "spread": 1.5}, "perfect crystal": {"r²SCAN": -1.5, "PBEsol": -0.0, "RPBE": 0.6, "spread": 2.1}}}}, "structures": {"of": "Ru in place of Si, with one Si vacancy, at the boundary, relaxed in r²SCAN", "cell_A": [[9.3966, 6.233, 0.0], [-5.638, 6.233, 0.0], [0.0, 0.0, 24.167]], "boundary_at_z_A": 12.08, "symbols": "Co Co Co Co Co Co Si Si Si Si Si Si Si Si Si Si Si Si Si Si Si Si Si Si Si Si Co Co Co Co Co Co Co Co Co Co Co Co Co Co Co Co Co Co Co Co Co Co Co Co Co Co Co Co Co Co Co Co Co Co Co Co Co Co Co Co Co Co Co Co Co Co Co Co Co Co Co Co Co Co Si Si Si Si Si Si Si Si Si Si Si Si Si Si Si Si Si Si Si Si Si Si Si Si Si Si Si Si Si Si Si Si Si Si Si Si Si Si Si Si Si Si Si Si Si Si Si Si Si Si Si Si Si Si Si Si Si Si Si Si Si Si Si Si Si Si Si Si Si Si Si Si Si Si Si Si Si Si Si Si Si Si Si Si Si Si Si Si Si Si Si Si Si Si Si Si Si Si Ru", "lowest_form_A": [[7.51, 2.23, 22.85], [1.81, 0.6, 24.09], [5.7, 0.65, 24.14], [9.39, 8.46, 22.85], [3.69, 6.83, 24.09], [7.58, 6.89, 24.14], [5.77, 3.02, 0.04], [1.75, 3.0, 0.04], [3.74, 4.72, 1.1], [7.53, 4.78, 1.14], [3.75, 0.21, 1.38], [7.53, 0.15, 1.49], [1.9, 6.19, 22.57], [3.75, 0.09, 22.69], [7.52, 4.69, 23.04], [3.75, 4.53, 23.04], [7.65, 9.26, 0.04], [3.63, 9.23, 0.04], [5.62, 10.95, 1.1], [9.41, 11.02, 1.14], [5.63, 6.44, 1.38], [9.41, 6.39, 1.49], [3.78, 12.42, 22.57], [5.63, 6.33, 22.69], [9.4, 10.92, 23.04], [5.63, 10.76, 23.04], [5.64, 4.11, 2.04], [1.87, 4.04, 2.06], [3.76, 1.2, 3.46], [7.51, 1.21, 3.49], [3.76, 4.62, 5.27], [7.52, 4.63, 5.3], [1.88, 1.73, 6.74], [5.62, 1.74, 6.79], [5.63, 5.15, 8.53], [1.87, 5.15, 8.56], [7.52, 2.3, 10.0], [3.68, 2.26, 10.05], [1.88, 3.98, 10.77], [7.6, 5.6, 12.0], [3.7, 5.6, 12.05], [3.71, 2.13, 14.1], [7.51, 2.19, 14.13], [5.64, 5.02, 15.51], [1.87, 5.03, 15.54], [5.63, 1.62, 17.32], [1.88, 1.62, 17.34], [7.53, 4.51, 18.78], [3.76, 4.49, 18.83], [3.76, 1.06, 20.58], [7.52, 1.07, 20.58], [1.85, 3.91, 22.07], [5.66, 3.96, 22.09], [7.52, 10.34, 2.04], [3.75, 10.28, 2.06], [5.64, 7.43, 3.46], [9.39, 7.44, 3.49], [5.64, 10.85, 5.28], [9.39, 10.86, 5.3], [3.75, 7.96, 6.74], [7.53, 7.98, 6.79], [7.49, 11.42, 8.57], [3.81, 11.4, 8.59], [9.45, 8.53, 10.05], [5.62, 8.41, 9.99], [3.74, 10.15, 10.77], [9.44, 11.89, 12.01], [5.6, 11.46, 12.06], [5.65, 8.25, 14.14], [9.44, 8.44, 14.1], [7.48, 11.3, 15.47], [3.81, 11.29, 15.49], [7.53, 7.86, 17.31], [3.76, 7.85, 17.33], [9.39, 10.74, 18.78], [5.64, 10.72, 18.83], [5.64, 7.29, 20.58], [9.4, 7.3, 20.58], [3.73, 10.14, 22.08], [7.54, 10.2, 22.09], [5.63, 1.8, 2.3], [1.88, 1.76, 2.3], [3.77, 3.49, 3.29], [7.51, 3.49, 3.31], [1.87, 5.18, 4.07], [5.64, 5.19, 4.08], [1.88, 0.64, 4.74], [5.63, 0.65, 4.76], [3.76, 2.31, 5.56], [7.5, 2.32, 5.57], [1.87, 4.04, 6.47], [5.63, 4.04, 6.46], [3.74, 5.71, 7.28], [7.55, 5.72, 7.31], [7.51, 1.16, 7.96], [3.74, 1.18, 8.0], [1.87, 2.81, 8.74], [5.58, 2.86, 8.77], [7.46, 4.62, 9.71], [3.83, 4.56, 9.72], [7.47, 0.03, 10.53], [5.65, 6.09, 10.64], [5.6, 1.68, 10.95], [3.61, 3.21, 12.12], [7.6, 3.22, 12.11], [5.62, 1.51, 13.2], [0.19, -0.03, 13.45], [5.66, 5.98, 13.42], [1.85, 6.09, 13.55], [3.75, 4.44, 14.34], [7.56, 4.5, 14.32], [5.59, 2.75, 15.33], [1.88, 2.73, 15.3], [7.52, 1.05, 16.12], [3.74, 1.06, 16.11], [7.54, 5.6, 16.76], [3.76, 5.58, 16.8], [5.64, 3.92, 17.61], [1.88, 3.91, 17.6], [7.51, 2.19, 18.5], [3.76, 2.19, 18.51], [5.64, 0.52, 19.32], [1.87, 0.51, 19.32], [1.87, 5.05, 20.02], [5.65, 5.05, 20.02], [7.51, 3.39, 20.74], [3.76, 3.35, 20.81], [1.95, 1.62, 21.76], [5.56, 1.65, 21.77], [7.52, 8.03, 2.3], [3.76, 8.0, 2.3], [5.65, 9.72, 3.29], [9.38, 9.72, 3.31], [3.76, 11.42, 4.07], [7.52, 11.42, 4.08], [3.76, 6.87, 4.73], [7.51, 6.88, 4.77], [5.65, 8.54, 5.56], [9.39, 8.55, 5.57], [3.76, 10.28, 6.48], [7.51, 10.28, 6.49], [5.63, 11.95, 7.28], [9.38, 11.95, 7.31], [9.41, 7.4, 8.01], [5.63, 7.38, 7.94], [3.77, 9.06, 8.69], [7.55, 9.1, 8.79], [9.28, 10.85, 9.78], [5.74, 10.73, 9.75], [9.6, 6.3, 10.7], [7.37, 12.45, 10.72], [3.75, 7.75, 10.94], [7.55, 7.84, 10.94], [5.62, 9.25, 12.11], [9.53, 9.48, 12.12], [7.56, 7.69, 13.19], [3.75, 7.68, 13.23], [7.36, 12.37, 13.36], [5.65, 10.59, 14.3], [9.36, 10.74, 14.3], [7.54, 9.0, 15.31], [3.78, 8.99, 15.34], [9.42, 7.3, 16.09], [5.64, 7.26, 16.17], [9.37, 11.83, 16.76], [5.65, 11.83, 16.81], [7.51, 10.17, 17.59], [3.77, 10.16, 17.6], [9.4, 8.43, 18.5], [5.65, 8.42, 18.52], [7.53, 6.75, 19.31], [3.75, 6.74, 19.33], [3.76, 11.29, 20.02], [7.52, 11.28, 20.03], [9.39, 9.63, 20.74], [5.64, 9.58, 20.81], [3.83, 7.86, 21.76], [7.44, 7.88, 21.78], [1.87, 1.55, 12.06]], "top_of_the_easiest_route_A": [[7.51, 2.23, 22.85], [1.81, 0.6, 24.09], [5.7, 0.65, 24.14], [9.39, 8.46, 22.85], [3.69, 6.83, 24.09], [7.58, 6.89, 24.14], [5.77, 3.02, 0.04], [1.75, 3.0, 0.04], [3.74, 4.72, 1.1], [7.53, 4.78, 1.14], [3.75, 0.21, 1.38], [7.53, 0.15, 1.49], [1.9, 6.19, 22.57], [3.75, 0.09, 22.69], [7.52, 4.69, 23.04], [3.75, 4.53, 23.04], [7.65, 9.26, 0.04], [3.63, 9.23, 0.04], [5.62, 10.95, 1.1], [9.41, 11.02, 1.14], [5.63, 6.44, 1.38], [9.41, 6.39, 1.49], [3.78, 12.42, 22.57], [5.63, 6.33, 22.69], [9.4, 10.92, 23.04], [5.63, 10.76, 23.04], [5.64, 4.11, 2.04], [1.87, 4.05, 2.06], [3.75, 1.2, 3.46], [7.5, 1.21, 3.5], [3.73, 4.62, 5.28], [7.49, 4.63, 5.28], [1.86, 1.74, 6.75], [5.59, 1.75, 6.81], [5.6, 5.18, 8.51], [1.83, 5.15, 8.58], [7.43, 2.35, 10.06], [3.64, 2.26, 10.09], [1.84, 3.94, 10.84], [7.53, 5.67, 12.01], [3.67, 5.74, 11.94], [5.0, 2.47, 13.33], [7.54, 2.23, 14.14], [5.65, 5.09, 15.53], [1.96, 5.01, 15.47], [5.65, 1.57, 17.22], [1.93, 1.64, 17.3], [7.52, 4.49, 18.79], [3.78, 4.47, 18.82], [3.78, 1.06, 20.57], [7.51, 1.07, 20.57], [1.85, 3.91, 22.08], [5.66, 3.96, 22.09], [7.52, 10.34, 2.04], [3.75, 10.28, 2.06], [5.63, 7.44, 3.47], [9.38, 7.44, 3.49], [5.61, 10.85, 5.27], [9.38, 10.86, 5.29], [3.71, 7.97, 6.76], [7.5, 7.99, 6.78], [7.49, 11.42, 8.53], [3.72, 11.4, 8.56], [9.41, 8.55, 10.03], [5.59, 8.54, 9.99], [3.71, 10.22, 10.8], [9.42, 11.82, 11.98], [5.58, 11.83, 12.02], [5.67, 8.4, 14.11], [9.49, 8.37, 14.08], [7.52, 11.26, 15.5], [3.81, 11.28, 15.54], [7.56, 7.86, 17.31], [3.8, 7.86, 17.35], [9.42, 10.71, 18.8], [5.65, 10.72, 18.84], [5.65, 7.29, 20.59], [9.42, 7.3, 20.57], [3.73, 10.14, 22.08], [7.54, 10.2, 22.09], [5.63, 1.8, 2.3], [1.87, 1.76, 2.3], [3.76, 3.49, 3.29], [7.5, 3.49, 3.3], [1.86, 5.18, 4.07], [5.62, 5.19, 4.08], [1.87, 0.64, 4.74], [5.61, 0.66, 4.78], [3.74, 2.31, 5.57], [7.47, 2.32, 5.58], [1.85, 4.05, 6.47], [5.61, 4.04, 6.48], [3.7, 5.73, 7.28], [7.49, 5.73, 7.28], [7.46, 1.19, 8.02], [3.71, 1.18, 8.02], [1.84, 2.82, 8.72], [5.55, 2.86, 8.84], [7.4, 4.63, 9.73], [3.79, 4.6, 9.7], [7.41, 0.08, 10.55], [5.61, 6.2, 10.58], [1.8, 1.6, 11.37], [5.54, 1.68, 11.25], [3.75, 3.49, 11.97], [7.23, 3.3, 12.17], [5.65, 6.11, 13.45], [1.94, 6.14, 13.42], [3.86, 4.44, 14.23], [7.58, 4.55, 14.34], [5.8, 2.88, 15.38], [1.9, 2.73, 15.28], [7.64, 1.06, 16.13], [3.71, 1.03, 16.12], [7.55, 5.62, 16.79], [3.8, 5.6, 16.81], [5.65, 3.93, 17.62], [1.91, 3.92, 17.59], [7.52, 2.19, 18.49], [3.81, 2.18, 18.51], [5.66, 0.51, 19.29], [1.89, 0.52, 19.3], [1.89, 5.04, 20.02], [5.66, 5.06, 20.04], [7.51, 3.39, 20.75], [3.77, 3.35, 20.82], [1.96, 1.62, 21.75], [5.56, 1.64, 21.78], [7.5, 8.03, 2.3], [3.75, 8.0, 2.3], [5.64, 9.72, 3.29], [9.38, 9.72, 3.3], [3.74, 11.42, 4.06], [7.5, 11.42, 4.07], [3.74, 6.88, 4.75], [7.49, 6.88, 4.76], [5.61, 8.54, 5.57], [9.37, 8.55, 5.57], [3.73, 10.28, 6.46], [7.49, 10.29, 6.46], [5.6, 11.95, 7.28], [9.38, 11.96, 7.29], [9.38, 7.41, 7.99], [5.6, 7.42, 7.96], [3.69, 9.09, 8.71], [7.5, 9.13, 8.75], [9.27, 10.84, 9.74], [5.68, 10.84, 9.72], [9.39, 6.29, 10.55], [7.46, 12.42, 10.61], [3.7, 7.84, 10.92], [7.49, 7.94, 10.94], [5.53, 9.45, 12.1], [9.39, 9.49, 12.11], [7.57, 7.75, 13.18], [3.75, 7.81, 13.19], [7.5, 12.18, 13.28], [3.83, 12.35, 13.51], [5.66, 10.71, 14.31], [9.41, 10.56, 14.34], [7.56, 8.98, 15.33], [3.79, 9.02, 15.35], [9.44, 7.29, 16.09], [5.67, 7.31, 16.13], [9.44, 11.75, 16.85], [5.66, 11.81, 16.82], [7.52, 10.16, 17.62], [3.78, 10.16, 17.62], [9.43, 8.42, 18.5], [5.68, 8.42, 18.52], [7.54, 6.74, 19.32], [3.77, 6.74, 19.33], [3.76, 11.28, 20.03], [7.54, 11.28, 20.03], [9.4, 9.61, 20.76], [5.65, 9.59, 20.82], [3.83, 7.86, 21.75], [7.45, 7.88, 21.77], [5.62, 0.44, 14.71]]}, "notes_on_the_results": {"doubts": ["For Ru in place of Si, with one Si vacancy, at the boundary: its route along [1-10] passes a form with an atom on another element's site, and such routes weren't sought systematically.", "For Ru in place of Si, with one Si vacancy, in the perfect crystal: its route in any direction passes a form with an atom on another element's site, and such routes weren't sought systematically."]}, "run_times": ["search for forms and paths on the learned potential PET-MAD (179 atoms): 14,348 s on 16 vCPUs (AMD EPYC).", "r²SCAN relaxations of forms, paths and saddles in the DFT code, 21 runs (179 atoms): 11 to 169 s each on one H100.", "force constants on the learned potential PET-MAD, from which DFT's optimiser starts, 17 runs (179 atoms): 68 to 511 s each on 8 vCPUs (AMD EPYC, Intel Xeon).", "search for forms and paths on the learned potential PET-MAD, 21 runs (95 to 179 atoms): 2 to 2,543 s each on 8 vCPUs (AMD EPYC, Intel Xeon).", "r²SCAN single point, with a search for lower electronic states, in the DFT code, 16 runs (95 to 180 atoms): 53 to 110 s each on one H100.", "PBEsol stresses of the perfect crystal, for its lattice, in the DFT code (3 atoms): 6 s on 16 vCPUs (AMD EPYC).", "PBEsol single point, with a search for lower electronic states, in the DFT code, 5 runs (179 to 180 atoms): 23 to 26 s each on one H100.", "RPBE stresses of the perfect crystal, for its lattice, in the DFT code (3 atoms): 6 s on 16 vCPUs (AMD EPYC).", "RPBE single point, with a search for lower electronic states, in the DFT code, 4 runs (179 atoms): 24 to 31 s each on one H100.", "RPBE single point, with a search for lower electronic states, in the DFT code (180 atoms): 26 s on one H200.", "r²SCAN relaxations of forms, paths and saddles in the DFT code, 24 runs (95 atoms): 88 to 1,110 s each on 8 vCPUs (AMD EPYC 9755).", "r²SCAN single point, with a search for lower electronic states, in the DFT code, 7 runs (95 to 96 atoms): 340 to 868 s each on 8 vCPUs (AMD EPYC, AMD EPYC 9755).", "r²SCAN single point, with a search for lower electronic states, in the DFT code, in which at least one calculation stopped for want of memory (95 atoms): 742 s on 8 vCPUs (AMD EPYC 9755).", "PBEsol single point, with a search for lower electronic states, in the DFT code, 4 runs (95 to 96 atoms): 149 to 290 s each on 8 vCPUs (AMD EPYC, AMD EPYC 9755).", "RPBE single point, with a search for lower electronic states, in the DFT code, 4 runs (95 to 96 atoms): 137 to 282 s each on 8 vCPUs (AMD EPYC, AMD EPYC 9755)."]}